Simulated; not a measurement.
{"material": "amorphous DyGaO₃ on GaN", "family": "amorphous insulators on GaN and silicon carbide", "design": {"channel": "GaN", "host": "Dy", "guest": "Ga", "share": 0.5, "nitrogen": 0}, "what": "band alignment of amorphous DyGaO₃ on GaN(0001)", "method": "The line-up is the mean of 10 stacks in r²SCAN, and the insulator's edges are the median of 6 vibrating cells in dielectric-dependent PBE0. All were quenched with the learned potential PET-MAD. The channel's edges are HSE06's, with spin–orbit coupling. The code is our DFT code, but for the channel's lattice and spin–orbit shift and the permittivity, which are VASP's. The interfaces are abrupt, with no interlayer. A stack has a gap if r²SCAN gives it over 0.3 eV at its one k-point. The others are averaged in, and the barriers are unsound if they are the majority. The optical permittivity is from r²SCAN in VASP.", "check_against_measurements": {"summary": "Barriers for holes were compared with 18 photoemission values from three groups, mostly of simple oxides on GaN. A change of insulator within one group's values was 0.63 eV off, against 1.03 eV for predicting no change, but among the metal oxides alone it was hardly better than predicting no change. Barriers for electrons failed the same check (1.6 eV off, no better than no change), and oxynitrides, the interface's own dipole and the other properties are unchecked.", "properties": {"barrier for holes": {"bar": "missed, with an error in a change of 0.63 eV, where 0.5 was allowed and predicting no change gives 1.03", "least_change_taken_as_resolved": "0.65 eV"}}, "failed": {"barrier for electrons": "an error in a change of 1.63 eV, against a bar of 0.50 and 1.60 for predicting no change"}}, "known_limit": "Against 12 measured cases on GaN and SiC, ten of this method's conduction edges were within about 0.8 eV, as often high as low. MgO's was about 3 eV too low, and that of an oxide of Al and Ti 1.5 eV too high. So a change in the barrier for electrons between insulators was no better than predicting none. Where our DFT code holds a lanthanide's 4f shell in the core, it uses pslibrary's PAW files with an added f projector. That projector was set by agreement with VASP, so a repeat in VASP isn't wholly independent.", "caveats": ["The learned potential treated Dy as Y. DFT has Dy with its 4f shell in the core, so the edges leave out any 4f levels.", "By our own rule, a cell is partly crystallised if its cations' strongest Bragg peak is over half a perfect crystal's. Glassy ones have 0.15 to 0.4 of it, and some lie between.", "The hybrid's gaps of these glasses can miss those of real films by about 2 eV either way. Silica's is 9.9 eV against a measured 8.9 (Afanas'ev and Stesmans, 2000), and MgO's barriers on GaN are 2.3 eV for holes and 0.1 for electrons, against a measured 1.2 and 2.8 (Supardan and colleagues, 2019)."], "against_photoemission": "This very pair wasn't compared. In the check's Ga₂O₃ on GaN, the insulator's conduction edge over the channel's valence edge is 0.38 eV below one group's measured value, and the barrier for holes is within 0.1 eV of one group's measured value. This design may miss by another amount.", "percent_of_stacks_with_a_gap": 100.0, "channel_gap_ev": 3.154, "values": {"electron_barrier_ev": 0.971, "hole_barrier_ev": 1.196, "insulator_gap_ev": 5.321, "density_g_cm3": 6.877, "optical_permittivity": 3.608}, "standard_errors_of_sampling": {"electron_barrier_ev": 0.101, "hole_barrier_ev": 0.096, "insulator_gap_ev": 0.054, "density_g_cm3": 0.046, "optical_permittivity": 0.016}, "partly_crystallised_but_counted_with_the_rest": {"stacks": "0 of 10", "cells_of_the_glass": "0 of 6"}, "definitions": "The barrier for holes is the channel's valence edge less the insulator's, and that for electrons is the insulator's conduction edge less the channel's. By our own rule, the glass's valence edge passes over one filled level for every 20 anions, which in oxides usually puts it 0.2 to 0.7 eV under the highest, and with nitrogen can put it further. Its conduction edge passes over up to as many empty levels that are spread over fewer than ten atoms.", "run_times": ["r²SCAN and HSE06 on the channel's crystal in our DFT code (4 atoms): 11 s on 16 vCPUs (Intel Xeon).", "melt, quench and vibrations of the glass with PET-MAD, 6 runs (110 atoms): 1,610 to 2,680 s each on 4 vCPUs (AMD EPYC).", "r²SCAN relaxation of the glass in our DFT code, 6 runs (110 atoms): 219 to 532 s each on 16 vCPUs (Intel Xeon).", "levels of the glass in our DFT code, once with HSE06 and twice with dielectric-dependent PBE0, 6 runs (110 atoms): 431 to 652 s each on 16 vCPUs (Intel Xeon).", "melt and quench of the insulator on the channel with PET-MAD, 10 runs (292 atoms): 1,109 to 2,661 s each on 16 vCPUs (AMD EPYC).", "r²SCAN relaxation of the stack in our DFT code, 10 runs (382 atoms): 568 to 972 s each on 16 vCPUs (Intel Xeon)."]}